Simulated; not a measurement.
{"property": "energy of a planar fault", "host": "GaN", "host_structure": "zinc-blende", "fault": "antiphase boundary on (1 1 0)", "series": ["The antiphase boundary on (1 1 0) in zinc-blende crystals", "Planar faults in zinc-blende GaN"], "definition": "The energy is the excess over the perfect crystal, for each unit of the fault's area. The two elements change places across the boundary, so that as built like atoms bond, as many of each. As it relaxed, its two sides moved 0.8 Å sideways from the ideal structure's.", "method": "r²SCAN, with plane waves and PAW, in a periodic cell of 76 atoms with no vacuum, and two boundaries in its 61 Å. The learned potential PET-MAD relaxed 4 shaken starts, and 4 in cells doubled in the plane. r²SCAN relaxed the ideal structure, the potential's lowest and a shake of the best, with the atoms and the cell's third vector free. No atom was added or removed. The plane waves faded out smoothly about a cutoff of 510 eV, with Gaussian smearing of 0.01 eV, and energies are taken to zero width. It was relaxed on 9×6×1 k-points, and its energy is on 14×10×1. The DFT code's search for lower electronic states ran on each final structure, and included magnetic ones. HSE06, PBEsol and LDA repeated it as single points on r²SCAN's structures, at 480, 480 and 480 eV. The structures were scaled by 1.000 for PBEsol and 0.991 for LDA, which brings the pure host to that functional's own volume. HSE06 took the coarser mesh, and its energies add r²SCAN's change from that to the finer one. TASK gave band edges alone. There is no spin–orbit coupling, and no vibration or temperature. Neighbours are listed out to 2.38 Å, or to 1.22 times the nearest one's distance if that is more.", "known_errors": "Boundaries of this sort haven't been checked against measurements. Cells half as long again moved 14 faults' energies by 1.2 mJ/m² (0.5%) on average, and at most by 9 (2.5%). A search with about three times the starts changed none of 19 boundaries drawn at random.", "fault_energy_mJ_per_m2": {"r2SCAN": 3731, "HSE06": 3713, "PBEsol": 3329, "LDA": 3440}, "agreement": "The methods agree on the sign. They span 402, or 11% of their mean size.", "band_edges": {"about": "These are one-electron levels of the repeated cell, with no exciton. Each shift is from the perfect crystal's edge, aligned by the atoms' potentials midway between faults, and a narrowing over the gap means that the bands overlap. r²SCAN looked for the edges at the crystal's valleys and along lines of the plane's zone, and the other functionals took its best k-points, which are in the cell's first two reciprocal vectors. A share is a level's within 4 Å of a fault's middle, where 26% of the atoms lie. A level that the fault binds weakly or repels depends on the faults' spacing. A shift away from the gap comes from the repetition, and a lone fault has none. Against 12 measured falls of an exciton's energy at stacking faults, HSE06's narrowing had a median error of 23% (0.03 eV). It was within 15% for six of seven faults in 4H-SiC and 78% too large for the (4,1) fault, and 31 to 52% too small in GaN, ZnO and GaAs. Other boundaries' levels weren't checked. Cells half as long again moved five narrowings by 0.02 eV (14%) on average, and more than doubled 3C-SiC's, which is polar.", "HSE06": {"perfect_gap_eV": 3.017, "narrowing_eV": 0.943, "last_filled_level": {"shift_eV": 0.922, "share_near_a_fault": 0.94, "k_in_the_plane": [0.5, 0.0]}, "first_empty_level": {"shift_eV": -0.022, "share_near_a_fault": 0.26, "k_in_the_plane": [0.0, 0.0]}}, "r2SCAN": {"perfect_gap_eV": 2.183, "narrowing_eV": 0.761, "last_filled_level": {"shift_eV": 0.735, "share_near_a_fault": 0.9, "k_in_the_plane": [0.125, 0.125]}, "first_empty_level": {"shift_eV": -0.026, "share_near_a_fault": 0.26, "k_in_the_plane": [0.0, 0.0]}}, "TASK": {"perfect_gap_eV": 2.884, "narrowing_eV": 0.901, "last_filled_level": {"shift_eV": 0.852, "share_near_a_fault": 0.9, "k_in_the_plane": [0.125, 0.125]}, "first_empty_level": {"shift_eV": -0.049, "share_near_a_fault": 0.29, "k_in_the_plane": [0.0, 0.0]}}, "agreement_on_the_narrowing": "The methods agree on the sign. They span 0.182, or 21% of their mean size."}, "at_the_fault_r2SCAN": {"energy_for_each_cell_of_the_plane_meV": 3332.1, "area_of_that_cell_ang2": 14.31, "on_the_coarser_mesh_mJ_per_m2": 3731, "expansion_along_the_normal_ang": 0.08, "nearest_inequivalent_atoms": [{"element": "Ga", "height_ang": -4.04, "neighbours_ang": "1 N at 1.918, 1 N at 1.942, 2 N at 1.947", "bader_charge_e": 1.66}, {"element": "N", "height_ang": -3.98, "neighbours_ang": "2 Ga at 1.947, 2 Ga at 1.964", "bader_charge_e": -1.65}, {"element": "N", "height_ang": -2.5, "neighbours_ang": "1 Ga at 1.918, 3 Ga at 1.942", "bader_charge_e": -1.66}, {"element": "Ga", "height_ang": -2.38, "neighbours_ang": "2 N at 1.942, 1 N at 1.962, 1 N at 2.034", "bader_charge_e": 1.64}, {"element": "Ga", "height_ang": -0.84, "neighbours_ang": "1 N at 1.942, 2 N at 1.985, 1 Ga at 2.328", "bader_charge_e": 1.12}, {"element": "N", "height_ang": -0.74, "neighbours_ang": "1 N at 1.562, 2 Ga at 1.985, 1 Ga at 2.034", "bader_charge_e": -1.12}]}, "starts_on_the_coarser_mesh_r2SCAN": [{"start": "the ideal structure", "atoms": 76, "energy_mJ_per_m2": 3731, "sideways_move_from_the_ideal_ang": 0.75, "ended": "as the one given"}, {"start": "the potential's lowest", "atoms": 76, "energy_mJ_per_m2": 3731, "sideways_move_from_the_ideal_ang": 0.75}, {"start": "a shake of the best", "atoms": 76, "energy_mJ_per_m2": 3731, "sideways_move_from_the_ideal_ang": 0.75}], "perfect_crystal_r2SCAN": {"space_group": "F-43m (216)", "unstrained_cell_to_which_the_indices_refer": {"a_ang": 4.499, "b_ang": 4.499, "c_ang": 4.499, "alpha": 90.0, "beta": 90.0, "gamma": 90.0}, "bulk_modulus_at_fixed_shape_and_sites_GPa": 196, "unstrained_gap_eV": 2.18, "atoms": [{"element": "Ga", "neighbours_ang": "4 N at 1.948", "bader_charge_e": 1.66}, {"element": "N", "neighbours_ang": "4 Ga at 1.948", "bader_charge_e": -1.66}]}, "structure_r2SCAN": {"space_group": "Pmma (51)", "cell_ang": [[3.181, 0.0, 0.0], [0.0, 4.499, 0.0], [0.0, 0.0, 60.599]], "atoms_ang": ["Ga 1.590 2.624 0.713", "N 0.000 3.748 0.714", "Ga 0.000 0.374 2.305", "N 1.590 1.499 2.303", "Ga 1.590 2.624 3.892", "N 0.000 3.749 3.897", "Ga 0.000 0.374 5.489", "N 1.590 1.499 5.480", "Ga 1.590 2.624 7.067", "N 0.000 3.749 7.085", "Ga 0.000 0.376 8.681", "N 1.590 1.498 8.649", "Ga 1.590 2.626 10.229", "N 0.000 3.747 10.290", "Ga 0.000 0.378 11.894", "N 1.590 1.486 11.772", "Ga 1.590 2.493 13.432", "N 0.000 3.676 13.536", "N 0.000 -0.302 15.009", "Ga 1.590 0.881 15.113", "N 1.590 1.888 16.773", "Ga 0.000 2.995 16.651", "N 0.000 -0.373 18.255", "Ga 1.590 0.748 18.315", "N 1.590 1.876 19.896", "Ga 0.000 2.998 19.864", "N 0.000 -0.375 21.460", "Ga 1.590 0.750 21.478", "N 1.590 1.875 23.065", "Ga 0.000 3.000 23.056", "N 0.000 -0.375 24.648", "Ga 1.590 0.750 24.653", "N 1.590 1.875 26.242", "Ga 0.000 3.000 26.240", "N 0.000 -0.374 27.831", "Ga 1.590 0.750 27.832", "N 1.590 1.875 29.422", "Ga 0.000 3.000 29.422", "N 0.000 -0.374 31.013", "Ga 1.590 0.750 31.012", "N 1.590 1.875 32.602", "Ga 0.000 3.000 32.604", "N 0.000 -0.375 34.196", "Ga 1.590 0.750 34.191", "N 1.590 1.875 35.779", "Ga 0.000 3.000 35.788", "N 0.000 -0.375 37.384", "Ga 1.590 0.750 37.366", "N 1.590 1.876 38.948", "Ga 0.000 2.998 38.980", "N 0.000 -0.373 40.589", "Ga 1.590 0.748 40.529", "N 1.590 1.888 42.072", "Ga 0.000 2.995 42.193", "N 0.000 -0.302 43.835", "Ga 1.590 0.881 43.732", "Ga 1.590 2.493 45.412", "N 0.000 3.676 45.308", "Ga 0.000 0.378 46.950", "N 1.590 1.486 47.072", "Ga 1.590 2.626 48.615", "N 0.000 3.747 48.554", "Ga 0.000 0.376 50.163", "N 1.590 1.498 50.196", "Ga 1.590 2.624 51.777", "N 0.000 3.749 51.760", "Ga 0.000 0.374 53.355", "N 1.590 1.499 53.364", "Ga 1.590 2.624 54.952", "N 0.000 3.749 54.948", "Ga 0.000 0.374 56.539", "N 1.590 1.499 56.542", "Ga 1.590 2.624 58.131", "N 0.000 3.748 58.130", "Ga 0.000 0.374 59.721", "N 1.590 1.499 59.721"]}, "run_times": ["r²SCAN relaxation of the perfect crystal, in the DFT code (2 atoms): 8 s on 8 vCPUs (AMD EPYC).", "a search of a boundary's structures on the learned potential PET-MAD (76 atoms): 65 s on 16 vCPUs (Intel Xeon).", "r²SCAN relaxation of a fault, with single points of it and of the perfect crystal, in the DFT code, in which at least one calculation stopped for want of memory (76 atoms): 1,321 s on 16 vCPUs (AMD EPYC).", "HSE06 single points on r²SCAN's structures, in the DFT code (76 atoms): 1,644 s on 32 vCPUs (Intel Xeon).", "PBEsol search for the perfect crystal's volume, in the DFT code (2 atoms): 4 s on 8 vCPUs (AMD EPYC).", "PBEsol single points on r²SCAN's structures, in the DFT code, 2 runs (76 atoms): 176 to 297 s each on 16 vCPUs (Intel Xeon).", "LDA search for the perfect crystal's volume, in the DFT code (2 atoms): 5 s on 8 vCPUs (AMD EPYC).", "LDA single points on r²SCAN's structures, in the DFT code, 2 runs (76 atoms): 131 to 179 s each on 16 vCPUs (AMD EPYC, AMD EPYC 9755).", "TASK single points on r²SCAN's structures, in the DFT code (76 atoms): 92 s on 32 vCPUs (Intel Xeon).", "TASK single points on r²SCAN's structures, in the DFT code (76 atoms): 493 s on 16 vCPUs (Intel Xeon)."]}